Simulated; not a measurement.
{"formula": "Ti5Si3", "space_group": "P6_3/mcm", "property": "pair of antisites", "of": {"defect": "Si and Ti on each other's sites", "charge": 0}, "method": {"name": "r²SCAN supercell, relaxed in a fixed cell", "program": "dft", "known_error": "It wasn't checked against measurement; in seven tests a larger cell changed it by up to 0.34 eV, and may change it by more where the two atoms aren't neighbours or leave their sites."}, "notes": ["Two nearby atoms of unlike elements, from among Si and Ti, were exchanged in a supercell of 96 atoms that repeats every 10.2 Å, and all atoms were relaxed in the fixed cell.", "An element's sites are numbered in the order in which the structure lists them."], "structure": {"cell": {"a": 7.446, "c": 5.109}, "sites": [["Ti", "4d", "1/3", "2/3", 0], ["Ti", "6g", 0.2505, 0, 0.25], ["Si", "6g", 0.608, 0, 0.25]], "relaxed_in": "r²SCAN", "starting_structure": "a measured one from the Crystallography Open Database"}, "values": {"energy_to_exchange_two_nearby_atoms_eV": 4.47}, "ground_state": {"method": "r²SCAN", "program": "dft", "energy_above_hull_meV_per_atom": 0, "magnetic_order": "none"}, "notes_on_the_results": {"notes": ["The cheapest pair that stays exchanged is Si–Ti1 (2.63 Å), whose exchange takes 4.47 eV.", "The mean distance to the atoms that were nearest to each site goes from 2.65 to 2.73 Å with Ti on Si's site and from 2.61 to 2.60 Å with Si on Ti1's site.", "It has a moment of 1.34 μB.", "A learned potential (PET-OMat) gave DFT its first guesses, and found no other low minimum by pushing the atoms around this pair, leaving aside any in which it goes back. Also relaxed: Si–Ti2 (2.76 Å), 0.31 eV higher; Si–Ti2 (2.56 Å), 0.37 eV higher. Si–Ti2 (2.66 Å) doesn't count, since in that potential one of the two atoms goes back to its own site."]}, "run_times": {"this_property": ["The learned potential PET-OMat, relaxations of a supercell with an antisite pair (96 atoms, 4 defect positions): 44 s on 16 vCPUs (Intel Xeon).", "r²SCAN relaxation in a fixed cell, 6 runs (96 atoms, 3×3×3 k-mesh): from 28 min (8 steps) to 4.8 h (spin-polarised, 6 steps) on 16 vCPUs, summing to 7.9 h.", "r²SCAN single point, 5 runs: from 12 s (16 atoms, 900 k-points) to 1.9 h (96 atoms, 3×3×3 k-mesh, spin-polarised) on 16 vCPUs, summing to 4.1 h.", "r²SCAN single point (16 atoms, 162 k-points): 29 s on 4 vCPUs (Intel Xeon).", "r²SCAN single point (96 atoms, 150 k-points, spin-polarised): 2.4 h on 32 vCPUs (Intel Xeon).", "Together these used 269 vCPU-hours.", "Its runs, timed or not, include those on the perfect crystal."]}}